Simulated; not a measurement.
{"formula": "CsFeP2O7", "space_group": "P2_1/c", "property": "orbital make-up of the electronic states", "method": {"name": "r²SCAN+U (U = 2.5 eV on Fe), with Löwdin's projections of the states", "program": "our DFT code", "known_error": "In our tests on eleven compounds of Cr to Ni, VASP's U, which acts on other orbitals than our DFT code's, gave the d states 1 to 9 points more of the valence edge, in one made the lowest empty state another band's, and moved the d states' centre up by up to 0.4 eV and the anion's p down by up to 0.6 in the five where those were compared, while another choice of orbitals often changes a share by 10 to 60% of itself."}, "notes": ["Our DFT code projects the states on free atoms' orbitals, made orthogonal by Löwdin's method, and our own script averages over energy, so counts and shares are approximate.", "A shell's centre is the mean energy of the middle 80% of its filled states, over all its element's atoms, and its marks are the means around their 10% and 90% points. Its count includes its share of the bonds, so a formally empty shell has one too.", "What a shell has below the lowest energy that is counted, as in the 2s bands of N, O and F, is left out, so its count can be short.", "Energies are from the valence-band top, and states are counted down to −12 eV, or −17 for Cs 5p. A shell may have gaps between its marks, so its centre is a mean and needn't be a level. Weight in a distant band can pull a mark far out, and the centre too.", "The U lowers the filled states of the shell that it acts on and raises the empty ones, so these figures depend on its size.", "The shares of the highest filled and the lowest empty state are means over any states that are degenerate with them. Those within 0.3 eV can differ, since a flatter band nearby can outweigh that state.", "The rest of the states lies in shells that aren't named, such as most elements' outer s, or in no orbital, as between the atoms. Most metals' empty p shells aren't projected on, so their neighbours' counts and shares take in part of that weight.", "The empty d shell of Cs isn't projected on, so the other atoms' shares take in part of that weight.", "These states are calculated without spin–orbit coupling, which would split Cs 5p.", "The remaining notes are on the crystal's structure and ground state.", "In our tests on oxides, the gap in r²SCAN with a U missed measured ones by 0.5 eV on average, and was about as often too wide as too narrow.", "r²SCAN+U can choose the wrong magnetic order, or give one to a crystal that really has none."], "structure": {"cell": {"a": 7.712, "b": 9.997, "c": 8.43, "beta": 104.81}, "sites": [["Cs", "4e", 0.1961, 0.2049, 0.0389], ["Fe", "4e", 0.2402, 0.6008, 0.2585], ["P", "4e", 0.1317, 0.5925, 0.8341], ["P", "4e", 0.4234, 0.6258, 0.6815], ["O", "4e", 0.0117, 0.5005, 0.2651], ["O", "4e", 0.0941, 0.7349, 0.77], ["O", "4e", 0.1584, 0.5805, 0.0164], ["O", "4e", 0.3178, 0.5465, 0.7963], ["O", "4e", 0.3183, 0.6007, 0.5068], ["O", "4e", 0.3893, 0.0665, 0.7732], ["O", "4e", 0.433, 0.7273, 0.2322]], "relaxed_in": "r²SCAN+U (U = 2.5 eV on Fe)", "starting_structure": "a measured one from the Crystallography Open Database"}, "values": {"filled_shells": {"Cs 5p": {"electrons_per_atom": 6.0, "centre_eV": -5.72, "lower_mark_eV": -6.2, "upper_mark_eV": -4.2}, "Fe 3d": {"electrons_per_atom": 5.6, "centre_eV": -5.77, "lower_mark_eV": -7.6, "upper_mark_eV": -1.9}, "P 3p": {"electrons_per_atom": 1.1, "centre_eV": -5.23, "lower_mark_eV": -8.6, "upper_mark_eV": -2.2}, "O 2p": {"electrons_per_atom": 5.1, "centre_eV": -2.85, "lower_mark_eV": -6.9, "upper_mark_eV": -0.5}}, "shares_within_0.3_eV_of_the_valence_band_top_percent": {"O 2p": 96, "Fe 3d": 2, "the rest": 2}, "shares_within_0.3_eV_of_the_conduction_band_bottom_percent": {"Fe 3d": 90, "O 2p": 8, "P 3p": 1, "the rest": 1}, "shares_of_the_highest_filled_state_percent": {"O 2p": 97, "Fe 3d": 1, "the rest": 2}, "shares_of_the_lowest_empty_state_percent": {"Fe 3d": 92, "O 2p": 6, "P 3p": 1, "the rest": 1}}, "ground_state": {"method": "r²SCAN+U", "program": "our DFT code", "energy_above_hull_meV_per_atom": 0, "magnetic_order": "antiferromagnetic"}, "notes_on_the_results": {"notes": ["The highest energy at which Cs 5p holds most of the states is −5.58 eV, with no empty range between that and the next filled states."]}, "run_times": {"this_property": ["Our DFT code, r²SCAN+U single point with density of states (44 atoms, 36 k-points, 336-point k-mesh for the density of states, spin-polarised): 9.3 min on 16 vCPUs (AMD EPYC)."]}}